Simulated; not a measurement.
{"formula": "La5P4F", "space_group": "I4", "property": "Bader charges", "method": {"name": "r²SCAN+rVV10, with Bader's analysis of the density", "program": "our DFT code", "known_error": "In our tests on over 100 crystals, our DFT code's and VASP's mean charges of an element differed by 0.01 e in the median, and by about 0.3 e at most, in perchlorates, where our DFT code's match a calculation with all the electrons."}, "notes": ["Sites are numbered by element in the order of the structure's list, and are given only where an element's atoms differ by 0.05 e or more.", "A Bader charge is not an oxidation state: in a salt it's usually smaller, and in an alloy it also counts how the atoms share the space.", "Our own script averages the atoms' charges, and gives any maximum of the density on a bond between two like atoms of a non-metal or metalloid to those atoms.", "Electrons between the atoms, as in an electride, count as an atom's unless the density has a maximum there."], "values": {"mean_charges_e": {"La": 1.63, "P": -1.81, "F": -0.88}, "charges_of_unlike_sites_e": {"La1": 1.68, "La2": 1.61}, "mean_basin_volumes_Å3": {"La": 23.3, "P": 32.1, "F": 16.9}}, "structure": {"cell": {"a": 9.366, "c": 5.973}, "sites": [["La", "2a", 0, 0, 0], ["La", "8c", 0.1018, 0.3033, 0.4643], ["P", "8c", 0.0978, 0.2974, 0.965], ["F", "2a", 0, 0, 0.4175]], "relaxed_in": "r²SCAN+rVV10", "starting_structure": "a calculated one from the Alexandria database"}, "ground_state": {"method": "r²SCAN+rVV10", "program": "our DFT code", "energy_above_hull_meV_per_atom": 24, "magnetic_order": "none"}, "run_times": {"this_property": ["Our DFT code, r²SCAN+rVV10 single point with Bader charges (10 atoms, 360 k-points): 16 s on 16 vCPUs (AMD EPYC)."]}}